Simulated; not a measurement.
{"formula": "Sc6SiTe3Se2", "space_group": "C2/m", "property": "optical response and colour of a metal", "method": {"name": "r²SCAN", "program": "dft", "known_error": "In our tests on 21 metals, its reflectance near 633 nm missed the measured one by 4 percentage points in the median, but by 19 to 28 in copper, TiN and AuAl₂, and in an earlier test by 38 in VN."}, "notes": ["The spectrum is that of independent particles, without local fields or spin–orbit coupling. The free electrons' damping isn't calculated, but taken as 0.1 eV. The transitions between bands are smeared by 0.1 eV, and their lifetimes, which would smooth peaks and dips, are left out.", "A reflectance is a flat surface's at normal incidence, and the colour is that of its mirror reflection in daylight. They and ε are means over polarisations. The film is free-standing and has that mean ε, and the sunlight is AM1.5G. The sphere is far smaller than the wavelength, and a value for a range is a mean over photon energy. The dip is the lowest clear local minimum from 390 to 750 nm, and its place is only rough.", "The lowest plasmon is taken as the first energy at which ε₁ rises through zero with an ε₂ under 2, or under 5 if that zero is sharp. The strongest peak of energy loss can lie far higher. Over 8 eV ε₁ often grazes zero, so the plasmon can be many eV wide, and another zero could have counted. Its energy hasn't been tested against measurement."], "structure": {"cell": {"a": 6.917, "b": 11.975, "c": 7.041, "beta": 109.12}, "sites": [["Sc", "4i", 0.2438, 0, 0.7841], ["Sc", "8j", 0.2299, 0.1586, 0.2141], ["Si", "2a", 0, 0, 0], ["Te", "2d", 0, 0.5, 0.5], ["Te", "4h", 0, 0.1706, 0.5], ["Se", "4g", 0, 0.3341, 0]], "relaxed_in": "r²SCAN", "starting_structure": "a calculated one from the Alexandria database"}, "values": {"unscreened_plasma_energy_of_free_electrons_eV": 3.08, "least_unscreened_plasma_energy_over_polarisations_eV": 2.19, "polarisation_of_plasmon_and_onset": "in the direction in which the crystal conducts best", "lowest_plasmon_eV": 17.21, "interband_onset_eV": null, "reflectance_percent": {"450 nm": 30, "550 nm": 31, "633 nm": 31, "650 nm": 31}, "permittivity_at_633_nm": {"ε1": 4.5, "ε2": 7.5}, "dip_in_reflectance": {"wavelength_nm": 420, "reflectance_percent": 30}, "interband_ε2": {"0.5 eV": 17, "0.75 eV": 15, "1 eV": 6.5, "1.25 eV": 11, "1.5 eV": 10, "2 eV": 7.4, "3 eV": 6.9, "5 eV": 8.0}, "colour_CIELAB": {"L*": 63, "a*": -1, "b*": 2, "C*": 2}, "sunlight_absorbed_by_an_opaque_piece_percent": 60, "daylight_through_a_10_nm_film_percent": 48, "width_of_hyperbolic_range_eV": 0.33, "absorption_of_a_small_sphere_in_water_um2_per_um3": {"400 to 700 nm": 15, "700 to 1350 nm": 11}, "mean_interband_ε2_from_800_to_2500_nm": 11}, "ground_state": {"method": "r²SCAN", "program": "dft", "energy_above_hull_meV_per_atom": 4, "magnetic_order": "none"}, "notes_on_the_results": {"notes": ["The free electrons' plasma energy is 3.08 eV (3.5 along b, 3.4 at 5° from a and 2.2 nearly perpendicular to the ab plane). The plasmon is given for light polarised in the direction in which the crystal conducts best. That polarisation's ε₁ first rises through zero at 1.31 eV, but with an ε₂ of 6.3 that is too damped to count as a plasmon. The lowest zero that is sharp, or has little loss, is the plasmon at 17.21 eV.", "Up to 8 eV, the mean ε₂ of the transitions between bands has local peaks of 12 at 1.4 eV and 11 at 4.1 eV. For light polarised in the direction in which the crystal conducts best, the ε₂ of the transitions between bands is already over 1 at 0.3 eV, the lowest energy that is looked at, so no onset is given. A clear window, in which it stays under 1 just above the plasmon, is looked for only where the plasmon lies under 5 eV.", "At 633 nm, depending on the polarisation, the reflectance runs from 28 to 35%, a contrast of 7 points.", "Between 0.5 and 5 eV, a small sphere of it in water absorbs with its most prominent peak at 1.21 eV, where its cross-section for each volume is 14 μm² per μm³ and ε is −2.6 + 6.4i for the polarisation that absorbs most. By 5 eV that cross-section has risen further, to 47. The sphere's plasmon needs ε₁ near −3.5 and a small ε₂.", "From 0.72 eV to 1.05 eV the crystal is hyperbolic: ε₁ is negative for one polarisation and positive for another, and in both larger in size than ε₂. The loss matters least at 0.92 eV, where ε is −14 + 9.5i along b and 15 + 5.1i perpendicular to the ab plane. Its lower end is set by the negative ε₁, and just beyond it ε is −23 + 24i along b. Its upper end is set by the negative ε₁, and just beyond it ε is −6.7 + 6.8i along b."]}, "run_times": {"this_property": ["r²SCAN single point with independent-particle optics (12 atoms, 240 k-points, 184 bands, k·p interpolation between the k-points): 44 s on 16 vCPUs (AMD EPYC)."]}}